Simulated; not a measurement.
{"formula": "Sc5Ir4Cu", "space_group": "P4/mmm", "property": "orbital make-up of the electronic states", "method": {"name": "r²SCAN, with Löwdin's projections of the states", "program": "our DFT code", "known_error": "In our tests on 61 crystals, our DFT code and VASP agreed within 0.05 eV on a centre and 1 point on a share nine times in ten, but another choice of orbitals often changes a share by 10 to 60% of itself, and typically moves a centre by 0.1 eV, or by 0.3 for an early metal's d and 0.7 for a metal's p."}, "notes": ["Our DFT code projects the states on free atoms' orbitals, made orthogonal by Löwdin's method, and our own script averages over energy, so counts and shares are approximate.", "A shell's centre is the mean energy of the middle 80% of its filled states, over all its element's atoms, and its marks are the means around their 10% and 90% points. Its count includes its share of the bonds, so a formally empty shell has one too.", "Energies are from the Fermi level, and states are counted down to −12 eV, or −17 for Sc 3d. A shell may have gaps between its marks, so its centre is a mean and needn't be a level. Weight in a distant band can pull a mark far out, and the centre too.", "Densities of states are of both spins, and are converged to about 5%, except beside narrow peaks and in dips. Those at the Fermi level are averaged over about 0.1 eV, so beside a steep edge they take in its tail.", "The rest of the states lies in shells that aren't named, such as most elements' outer s, or in no orbital, as between the atoms. Most metals' empty p shells aren't projected on, so their neighbours' counts and shares take in part of that weight.", "The d shell of Sc is wide enough to take in part of the neighbours' states, so its weight in the filled states and at the Fermi level can be too high.", "These states are calculated without spin–orbit coupling, which would split Ir 5d."], "structure": {"cell": {"a": 3.174, "c": 16.556}, "sites": [["Sc", "1a", 0, 0, 0], ["Sc", "2g", 0, 0, 0.1982], ["Sc", "2g", 0, 0, 0.397], ["Ir", "2h", 0.5, 0.5, 0.0992], ["Ir", "2h", 0.5, 0.5, 0.2991], ["Cu", "1d", 0.5, 0.5, 0.5]], "relaxed_in": "r²SCAN", "starting_structure": "a calculated one from the Alexandria database"}, "values": {"filled_shells": {"Sc 3d": {"electrons_per_atom": 1.9, "centre_eV": -2.71, "lower_mark_eV": -4.7, "upper_mark_eV": -0.6}, "Ir 5d": {"electrons_per_atom": 8.1, "centre_eV": -2.98, "lower_mark_eV": -4.4, "upper_mark_eV": -1.7}, "Cu 3d": {"electrons_per_atom": 9.7, "centre_eV": -3.22, "lower_mark_eV": -3.8, "upper_mark_eV": -2.6}}, "states_at_the_fermi_level_per_eV_per_atom": 0.3, "mean_states_per_eV_per_atom_in_ranges_from_the_fermi_level": {"−1.5 to 0 eV": 0.43, "−0.3 to 0 eV": 0.39, "0 to 0.3 eV": 0.23, "0 to 1.5 eV": 0.58}, "shares_at_the_fermi_level_percent": {"Sc 3d": 44, "Ir 5d": 18, "Cu 3d": 4, "the rest": 34}, "states_at_the_fermi_level_per_eV_per_atom_of_its_element": {"Sc 3d": 0.26, "Ir 5d": 0.13, "Cu 3d": 0.11}}, "ground_state": {"method": "r²SCAN", "program": "our DFT code", "energy_above_hull_meV_per_atom": 6, "magnetic_order": "none"}, "notes_on_the_results": {"notes": ["Within 1.5 eV of the Fermi level the density of states, per eV and atom and averaged over about 0.1 eV, is highest (1.02) at +1.00 eV. Within 1.5 eV of the Fermi level it is lowest (0.21) at +0.25 eV."]}, "run_times": {"this_property": ["Our DFT code, r²SCAN single point with density of states (10 atoms, 363 k-points, 1,764-point k-mesh for the density of states): 17 s on 16 vCPUs (AMD EPYC)."]}}